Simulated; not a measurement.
{"formula": "YCuO3", "space_group": "Pbcm", "property": "elastic stiffness", "method": {"name": "r²SCAN, from the stresses under strains of about 1% with the atoms relaxed, at 0 K", "program": "dft", "known_error": "In our tests of r²SCAN on semiconductors and insulators without moments, the bulk modulus was typically 6% from the measured one (167 crystals), and the shear modulus 4%, mostly too high (57)."}, "notes": ["The constants are the independent ones, in Voigt's notation, with x along a and y in the plane of a and b.", "The first three moduli are a polycrystal's, as Hill's means of Reuss's and Voigt's bounds, and they give the sound speeds and the Debye temperature. The hydrostatic bulk modulus is a single crystal's, in the limit of zero pressure. The minimum conductivity is Cahill's estimate of what vibrations alone would carry in the same solid fully disordered, at high temperature, and isn't the crystal's.", "An elastically stable crystal can still have unstable vibrations.", "The remaining notes are on the crystal's structure and ground state.", "In our tests on oxides and fluorides of Cu or Ag that is beyond divalent, the gap in r²SCAN was typically 45 to 65% narrower than HSE06's, which may itself be too wide."], "caution": "The crystal's structure or ground state is in some doubt; see the notes after the results.", "values": {"bulk_modulus_GPa": 146, "shear_modulus_GPa": 68.0, "young_modulus_GPa": 176, "poisson_ratio": 0.3, "elastically_stable": true, "elastic_constants_GPa": {"C11": 190, "C12": 105, "C13": 97.0, "C22": 222, "C23": 73.9, "C33": 378, "C44": 67.3, "C55": 43.5, "C66": 81.9}, "density_g_per_cm3": 5.52, "hydrostatic_bulk_modulus_GPa": 142, "bulk_modulus_bounds_GPa": [142, 149], "shear_modulus_bounds_GPa": [63.1, 72.8], "universal_anisotropy_index": 0.82, "bulk_over_shear_modulus": 2.14, "young_moduli_along_x_y_z_GPa": [129, 163, 326], "linear_compressibilities_along_x_y_z_per_TPa": [3.16, 2.56, 1.33], "longitudinal_sound_speed_km_per_s": 6.54, "transverse_sound_speed_km_per_s": 3.51, "mean_sound_speed_km_per_s": 3.92, "debye_temperature_K": 509, "minimum_lattice_thermal_conductivity_W_per_m_K": 1.4}, "structure": {"cell": {"a": 3.749, "b": 12.207, "c": 5.274}, "sites": [["Y", "4d", 0.2442, 0.0823, 0.25], ["Cu", "4d", 0.4153, 0.8266, 0.25], ["O", "4c", 0.3449, 0.25, 0], ["O", "8e", 0.2454, 0.5814, 0.5114]], "relaxed_in": "r²SCAN", "starting_structure": "a calculated one from the Alexandria database"}, "ground_state": {"method": "r²SCAN", "program": "dft", "energy_above_hull_meV_per_atom": 8, "magnetic_order": "none"}, "notes_on_the_results": {"notes": ["The remaining notes are on the crystal's structure and ground state.", "Only estimates put some other structures of this formula higher, so one may still be lower. They rest partly on a stored DFT result in the DFT code's r²SCAN+rVV10, shifted by a fit to the scale of the DFT code's r²SCAN, and partly on structures that a learned potential relaxed, and DFT didn't."]}, "run_times": {"this_property": ["r²SCAN relaxation in a fixed cell for the elastic constants, 7 runs (20 atoms, 80 k-points): from 10 s (3 steps) to 20 s (4 steps) on 16 vCPUs (AMD EPYC), summing to 1.8 min."]}}